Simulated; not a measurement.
{"material": "amorphous Sb₃₃Te₄₂Se₂₅", "family": "infrared chalcogenide glasses", "design": {"base": "Te", "second": "Sb", "second_percent": 33, "third": "Se", "third_percent": 25, "fourth": null, "fourth_percent": 0}, "nominal_atomic_percent": {"Sb": 33.0, "Se": 25.0, "Te": 42.0}, "method": "One cell of this glass, which learned potentials quenched from the melt and DFT then relaxed. One cell's values scatter about the glass's. The melts were cooled under a load, which was chosen to bring six trial glasses near their measured densities. So fast a quench leaves more disorder than a real glass has, and the composition may really crystallise or unmix. The cells were relaxed in r²SCAN+rVV10 at one k-point, without spin, first by VASP and then more tightly by our DFT code, which moved this cell's atoms by up to 0.41 Å. The density, the neighbours, the spectrum and HSE06's levels are our DFT code's, of the cells as it left them. The moduli, the formation energy and any dielectric constant are VASP's, of the cells as VASP had left them. A cell counts as relaxed if no force is over 0.15 eV/Å. A learned potential proposes how the ions follow a strain or a field, and directions in which it slides are pinned. That can leave one cell's modulus a fifth too high. The moduli are Voigt's averages, an upper bound. Neighbours are counted within 0.4 Å of the sum of their covalent radii but not across four-membered rings, and their means are over the atoms. The mean bond length averages each kind of bond's median. The formation energy is from the elements' crystals and molecules, whose runs had their own cutoff and k-meshes, with no correction. The electrons' responses are plain r²SCAN's. The spectrum is our DFT code's, of independent electrons on a 2×2×2 mesh, with the empty bands raised by HSE06's shift. Tauc's line is fitted where α is 100,000 to 400,000 per cm. The index is at 1550 nm, from that spectrum alone. The index leaves out the defects' absorption, below the Tauc gap or under 0.25 eV in r²SCAN. From that cut up to the foot of the range of Tauc's fit, or to 0.2 eV above the cut if that is higher, ε₂ is capped by a curve of Tauc's form, (1 − cut/E)², which is scaled to meet the spectrum there, so that ε₂ falls to zero with no step. That shape is a choice. The cut, and the share of ε₂ that the cap keeps, are the whole glass's. A nearly gapless cell's index can be a fifth from the others'. The gap between a cell's HSE06 levels is left out where its gap at Γ in r²SCAN+rVV10 is under 0.25 eV, as such a cell may have a lower state with spin.", "check_against_measurements": {"summary": "Against measurements on chalcogenide films and glasses, this method's mean error, and its root-mean-square error in a change, were: density 3% low and 4% (32 cases, and 1 with no value); Young's modulus 14% low and 20% (32 cases); index 7% high and 11% (18 cases); dielectric constant κ 4% high and 24% (8 cases, and 2 with no value); Tauc gap 22% low and 29% (27 cases). Over amorphous materials of all sorts, they were 1% high and 2% for 50 bond lengths, and 1% high and 13% for 53 coordination numbers. Between like materials the Tauc gap did no better than predicting no change. There were too few cases to judge dielectric constant κ. No formation energy or thermal conductivity was compared. The check didn't have the cap on the spectrum, or our DFT code's relaxation, spectra and levels, so the errors with those are untested.", "properties": {"density": {"bar": "met", "least_change_taken_as_resolved": "10%"}, "Young's modulus": {"bar": "missed, with an error in a change of 20%, against a bar of 13% and 44% for predicting no change", "least_change_taken_as_resolved": "22%"}, "refractive index": {"bar": "missed, with an error in a change of 11%, against a bar of 3.5% and 22% for predicting no change", "least_change_taken_as_resolved": "13%"}, "mean bond length": {"bar": "missed, with an error in a change of 2.7% among films, against a bar of 2% and 22% for predicting no change", "least_change_taken_as_resolved": "4%"}, "mean coordination number": {"bar": "missed, with an error in a change of 13% (15% among films), against a bar of 10% and 69% for predicting no change", "least_change_taken_as_resolved": "17%"}}, "failed": {"Tauc gap, between like materials": "an error in a change of 29%, against a bar of 9% and 24% for predicting no change"}}, "atoms_in_the_cell": {"Sb": 34, "Se": 26, "Te": 43}, "density_g_per_cm3": 5.613, "youngs_modulus_gpa": null, "mean_coordination": 2.544, "mean_bond_length_angstrom": 2.78, "formation_energy_ev_per_atom": -0.053, "refractive_index": 4.239, "tauc_gap_ev": 0.828, "bulk_modulus_gpa": null, "shear_modulus_gpa": null, "hse06_gap_between_levels_at_gamma_ev": null, "failures": ["It gave no response to a field. As VASP had left it, its gap in r²SCAN is under 0.25 eV, which is too narrow for a finite field."], "structure_from_the_learned_potential": {"cubic_cell_side_angstrom": 14.863, "positions_angstrom": {"Sb": [[0.472, 11.364, 6.461], [0.419, 2.91, 4.254], [1.727, 8.663, 0.592], [0.881, 10.59, 12.198], [10.279, 10.365, 8.806], [5.522, 5.188, 10.457], [7.641, 7.181, 2.823], [2.68, 14.124, 8.23], [10.679, 13.845, 12.951], [14.415, 2.299, 0.339], [7.495, 10.472, 6.453], [13.992, 7.279, 9.671], [4.459, 8.251, 4.705], [10.562, 6.693, 6.972], [12.9, 5.741, 2.071], [2.696, 13.872, 13.411], [12.472, 13.732, 5.881], [7.57, 10.954, 12.754], [12.224, 10.463, 12.321], [8.6, 4.072, 4.864], [12.125, 9.505, 4.479], [10.035, 8.976, 11.314], [11.38, 2.36, 6.794], [11.803, 5.2, 12.909], [13.77, 2.792, 10.071], [5.744, 2.831, 7.593], [2.31, 5.244, 7.985], [6.473, 2.843, 1.764], [14.564, 6.6, 5.787], [8.139, 12.496, 1.659], [8.768, 14.707, 5.934], [8.196, 5.652, 12.944], [4.55, 7.527, 13.232], [9.818, 1.882, 10.395]], "Se": [[12.602, 8.268, 7.53], [4.688, 7.819, 10.703], [13.84, 10.04, 10.223], [13.459, 12.455, 7.896], [1.937, 13.405, 5.84], [10.675, 0.143, 8.026], [11.911, 1.118, 11.713], [9.748, 11.349, 14.084], [7.028, 6.313, 5.162], [7.992, 11.633, 8.829], [14.252, 8.18, 3.654], [10.3, 1.361, 4.492], [5.752, 4.886, 13.261], [8.764, 8.337, 7.937], [11.604, 12.554, 10.884], [5.191, 5.464, 7.755], [14.38, 1.081, 2.629], [11.241, 6.821, 10.534], [6.01, 2.478, 10.124], [8.083, 5.861, 10.379], [10.411, 7.456, 4.473], [6.561, 2.59, 4.37], [11.372, 3.818, 9.473], [14.132, 4.35, 12.181], [8.465, 3.49, 7.388], [14.36, 4.762, 8.271]], "Te": [[1.53, 8.017, 7.99], [8.135, 14.109, 11.428], [7.076, 0.739, 13.528], [0.851, 7.637, 12.791], [0.334, 13.73, 11.963], [1.975, 2.245, 10.977], [10.441, 7.738, 0.773], [4.385, 14.55, 11.018], [0.687, 4.714, 1.536], [3.805, 11.77, 2.36], [2.58, 4.906, 11.047], [13.261, 13.923, 14.643], [4.825, 9.619, 7.246], [1.512, 13.126, 1.353], [11.618, 13.667, 2.074], [2.426, 10.821, 9.753], [6.387, 9.994, 3.359], [5.49, 14.099, 7.757], [4.101, 4.343, 2.005], [7.079, 8.508, 14.161], [4.915, 6.953, 1.776], [2.255, 5.633, 4.973], [12.695, 4.506, 4.626], [11.14, 10.171, 1.89], [6.064, 12.72, 14.586], [9.342, 0.126, 0.933], [6.749, 14.189, 3.574], [2.273, 9.845, 3.613], [13.009, 7.548, 14.11], [9.028, 2.856, 13.104], [9.878, 12.223, 5.157], [5.507, 12.443, 5.483], [4.72, 11.783, 10.874], [14.775, 10.819, 0.532], [14.015, 12.08, 4.045], [11.784, 3.478, 0.677], [14.132, 1.309, 6.573], [2.671, 2.072, 7.47], [3.784, 0.61, 1.773], [3.092, 1.574, 4.673], [8.516, 4.755, 1.506], [3.445, 10.28, 13.866], [2.768, 1.722, 14.254]]}}, "structure_relaxed_by_dft": {"cubic_cell_side_angstrom": 15.118, "positions_angstrom": {"Sb": [[0.4, 11.659, 6.712], [0.542, 2.993, 4.042], [1.878, 8.871, 1.005], [0.927, 10.481, 12.492], [10.437, 10.618, 8.623], [5.652, 5.299, 10.651], [7.703, 7.521, 2.595], [2.551, 14.548, 8.171], [10.796, 14.064, 13.051], [14.747, 2.164, 0.367], [7.543, 10.96, 6.354], [14.252, 7.563, 10.061], [4.481, 8.676, 4.676], [10.955, 6.759, 7.846], [13.702, 6.113, 1.817], [2.447, 13.874, 13.528], [12.607, 14.019, 6.241], [7.77, 11.2, 12.997], [12.048, 10.52, 12.59], [8.76, 4.464, 4.792], [12.217, 9.569, 4.794], [9.931, 9.288, 11.128], [11.622, 2.461, 6.728], [12.192, 4.975, 13.173], [14.156, 2.785, 10.236], [6.152, 3.209, 7.638], [2.253, 5.254, 8.209], [6.549, 3.055, 1.857], [14.731, 6.784, 6.109], [8.224, 12.714, 2.133], [8.874, 0.057, 5.941], [8.494, 5.724, 13.062], [4.688, 7.673, 13.479], [9.964, 2.104, 10.635]], "Se": [[12.861, 8.546, 7.907], [4.743, 7.885, 10.922], [14.11, 10.157, 10.585], [13.788, 12.829, 8.232], [1.806, 13.684, 5.829], [10.665, 0.313, 8.023], [11.999, 0.918, 11.718], [9.983, 11.409, 14.338], [7.254, 6.614, 4.989], [8.156, 11.954, 8.745], [14.476, 8.476, 4.127], [10.658, 1.292, 4.518], [6.055, 4.943, 13.394], [9.137, 8.577, 7.524], [11.69, 12.633, 11.097], [5.31, 5.681, 7.965], [14.459, 1.083, 2.696], [11.077, 7.027, 10.713], [6.2, 2.689, 10.16], [8.174, 5.995, 10.497], [11.107, 6.782, 4.935], [6.982, 2.61, 4.405], [11.705, 3.872, 9.764], [14.532, 4.062, 12.502], [8.718, 3.983, 7.386], [14.674, 4.729, 8.515]], "Te": [[1.462, 8.011, 8.383], [8.228, 14.364, 11.698], [7.025, 0.23, 13.995], [0.952, 7.59, 12.835], [0.025, 13.993, 12.128], [2.171, 2.246, 10.754], [11.055, 7.451, 1.251], [4.231, 14.623, 11.246], [1.185, 4.304, 1.506], [3.447, 12.728, 2.406], [2.772, 4.857, 11.244], [13.509, 14.224, 14.626], [4.572, 10.081, 7.14], [0.897, 13.175, 1.209], [11.904, 13.648, 1.891], [2.526, 10.85, 10.158], [6.418, 10.289, 3.332], [5.351, 14.243, 7.881], [4.461, 4.698, 2.899], [7.221, 8.742, 14.38], [4.977, 7.072, 1.678], [2.096, 5.796, 5.188], [12.843, 4.908, 4.493], [11.252, 10.065, 2.143], [6.207, 12.81, 14.917], [9.694, 15.009, 1.016], [6.615, 14.495, 3.596], [2.358, 10.24, 3.546], [13.511, 7.586, 14.221], [9.596, 3.033, 13.332], [9.715, 12.562, 5.007], [5.3, 12.598, 5.575], [4.839, 11.918, 11.15], [14.831, 10.639, 0.696], [13.936, 12.072, 4.386], [12.211, 3.926, 0.733], [14.215, 1.255, 6.537], [2.776, 2.174, 7.308], [4.375, 0.391, 1.424], [3.079, 1.771, 4.538], [8.532, 4.965, 1.431], [3.519, 10.318, 14.342], [2.564, 1.368, 14.607]]}}, "structure_as_vasp_had_left_it": {"cubic_cell_side_angstrom": 15.105, "positions_angstrom": {"Sb": [[0.379, 11.645, 6.799], [0.487, 2.963, 4.057], [1.839, 8.871, 0.988], [0.898, 10.477, 12.525], [10.449, 10.608, 8.652], [5.615, 5.318, 10.617], [7.669, 7.511, 2.584], [2.567, 14.59, 8.189], [10.821, 14.029, 13.039], [14.71, 2.171, 0.351], [7.593, 10.971, 6.385], [14.246, 7.552, 10.004], [4.498, 8.683, 4.685], [10.963, 6.745, 7.808], [13.618, 6.003, 1.833], [2.471, 13.878, 13.63], [12.592, 14.032, 6.174], [7.725, 11.184, 12.961], [12.065, 10.502, 12.568], [8.722, 4.442, 4.781], [12.237, 9.538, 4.731], [9.932, 9.246, 11.144], [11.6, 2.476, 6.729], [12.2, 4.98, 13.126], [14.136, 2.784, 10.219], [6.204, 3.165, 7.658], [2.25, 5.23, 8.179], [6.526, 3.008, 1.874], [14.745, 6.773, 6.074], [8.168, 12.726, 1.828], [8.865, 15.094, 5.943], [8.444, 5.714, 13.04], [4.649, 7.657, 13.454], [9.956, 2.026, 10.599]], "Se": [[12.878, 8.545, 7.855], [4.722, 7.902, 10.886], [14.101, 10.15, 10.567], [13.714, 12.875, 8.224], [1.817, 13.642, 5.884], [10.712, 0.302, 8.021], [12.014, 0.968, 11.783], [9.95, 11.386, 14.297], [7.239, 6.615, 4.991], [8.162, 11.924, 8.819], [14.46, 8.383, 4.011], [10.59, 1.323, 4.526], [5.987, 4.991, 13.381], [9.138, 8.568, 7.529], [11.733, 12.622, 11.071], [5.314, 5.635, 7.93], [14.364, 1.092, 2.682], [11.115, 7.003, 10.69], [6.221, 2.7, 10.199], [8.136, 6.02, 10.483], [11.083, 6.747, 4.914], [6.867, 2.635, 4.464], [11.688, 3.856, 9.764], [14.553, 4.116, 12.462], [8.751, 4.026, 7.399], [14.655, 4.738, 8.491]], "Te": [[1.486, 8.01, 8.326], [8.277, 14.356, 11.632], [7.27, 0.54, 13.902], [0.929, 7.588, 12.892], [0.031, 13.979, 12.221], [2.197, 2.227, 10.754], [10.957, 7.385, 1.22], [4.292, 14.593, 11.339], [1.13, 4.34, 1.509], [3.485, 12.685, 2.473], [2.741, 4.855, 11.221], [13.509, 14.246, 14.683], [4.514, 10.154, 7.126], [0.949, 13.228, 1.301], [11.859, 13.493, 1.943], [2.467, 10.899, 10.167], [6.455, 10.295, 3.384], [5.372, 14.22, 7.948], [4.394, 4.655, 2.833], [7.189, 8.72, 14.357], [4.927, 7.066, 1.67], [2.116, 5.745, 5.162], [12.809, 4.848, 4.494], [11.243, 10.017, 2.072], [6.207, 13.003, 14.794], [9.747, 14.987, 0.937], [6.757, 14.483, 3.552], [2.346, 10.216, 3.567], [13.39, 7.513, 14.182], [9.385, 2.94, 13.306], [9.791, 12.5, 5.106], [5.346, 12.613, 5.594], [4.818, 11.867, 11.17], [14.818, 10.723, 0.756], [13.968, 12.029, 4.409], [12.148, 3.813, 0.681], [14.226, 1.293, 6.515], [2.846, 2.188, 7.222], [4.427, 0.39, 1.482], [3.051, 1.717, 4.452], [8.495, 4.942, 1.43], [3.498, 10.342, 14.334], [2.604, 1.407, 14.66]]}}, "notes_on_the_results": {"why_null": "Values of hse06_gap_between_levels_at_gamma_ev that aren't known to be sound are left out. Values of youngs_modulus_gpa, bulk_modulus_gpa and shear_modulus_gpa that aren't known to be sound are left out."}, "run_times": ["melt and quench on a learned NEP in LAMMPS, and an anneal on PET-MAD-S 1.6, 6 runs (97 to 103 atoms): 989 to 1,275 s each on 4 vCPUs (AMD EPYC).", "r²SCAN+rVV10 relaxation in our DFT code, 5 runs (97 to 103 atoms): 129 to 274 s each on 8 vCPUs (AMD EPYC).", "r²SCAN optical spectrum and HSE06 levels in our DFT code, 5 runs (97 to 103 atoms): 133 to 249 s each on 16 vCPUs (AMD EPYC, Intel Xeon)."]}